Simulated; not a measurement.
{"formula": "Mg3Sb2", "space_group": "Ia-3", "property": "effective masses", "method": {"name": "r²SCAN+rVV10 without spin–orbit coupling or phonons, as the bare bands' conductivity masses, averaged over each edge's carriers at 300 K", "program": "The DFT code and BoltzTraP2 26.3.1", "known_error": "In our tests against HSE06 with spin–orbit coupling, r²SCAN's mean masses were 8% off for the electrons of 12 semiconductors and 13% off for the holes of nine, which were mostly too light."}, "notes": ["The distance to the next band is the least at one k-point, among the states within 0.1 eV of the edge.", "Spin–orbit coupling on its heavy atoms can change the masses markedly.", "Spin–orbit coupling splits a degenerate valence top, and in our tests on nine cubic crystals made the holes' density-of-states mass 1.8 times lighter.", "The remaining notes are on the crystal's structure and ground state.", "The gap in r²SCAN+rVV10 is typically 20 to 30% too narrow, by our tests.", "With spin–orbit coupling a gap in r²SCAN+rVV10 is usually too narrow, so it needn't be nearer the real one than the gap without."], "caution": "The crystal's structure or ground state is in some doubt; see the notes after the results.", "structure": {"cell": {"a": 13.268}, "sites": [["Mg", "48e", 0.1099, 0.1334, 0.6279], ["Sb", "8a", 0, 0, 0], ["Sb", "24d", 0.2662, 0, 0.25]], "relaxed_in": "r²SCAN+rVV10", "starting_structure": "a calculated one from the Materials Project"}, "values": {"electron_mass_mₑ": 0.34, "electron_density_of_states_mass_mₑ": 0.52, "effective_density_of_conduction_states_at_300_K_per_cm3": 9.4e+18, "conduction_bottom_at": "Γ", "distance_to_the_next_conduction_band_eV": 0.0, "hole_mass_mₑ": 0.74, "hole_density_of_states_mass_mₑ": 2.5, "effective_density_of_valence_states_at_300_K_per_cm3": 9.9e+19, "valence_top_at": "Γ", "distance_to_the_next_valence_band_eV": 0.0}, "measured": ["Measured on Mg3Sb2 (hexagonal, P-3m1): hole mass 0.57 m_e (density-of-states).", "Measured on Mg3Sb2 (P-3m1): hole mass 0.57 m_e (approximate)."], "ground_state": {"method": "r²SCAN+rVV10", "program": "dft", "energy_above_hull_meV_per_atom": 0, "magnetic_order": "none"}, "notes_on_the_results": {"notes": ["Two bands meet at the conduction bottom, to within 5 meV.", "Three bands meet at the valence top, to within 5 meV.", "The remaining notes are on the crystal's structure and ground state.", "The ground state's band edges weren't searched for again with spin–orbit coupling, so its gap with that may be too wide."]}, "run_times": {"this_property": ["r²SCAN+rVV10 single point with band energies, 6 runs (40 atoms, 2×2×2 k-mesh): from 25 s (bands at 8 k-points) to 5.7 min (bands at 320 k-points) on 16 vCPUs, summing to 16 min.", "r²SCAN+rVV10 single point with band energies (40 atoms, 2×2×2 k-mesh, bands at 1 k-point): 21 s on 4 vCPUs (Intel Xeon).", "BoltzTraP2, band interpolation and Boltzmann transport (40 atoms, 14 bands, 438 irreducible k-points): 7 s on 4 vCPUs (AMD EPYC).", "Together these used 4.3 vCPU-hours."]}}